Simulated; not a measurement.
{"formula": "La3Pt3In8", "space_group": "C2/m", "property": "Bader charges", "method": {"name": "r²SCAN, with Bader's analysis of the density", "program": "our DFT code", "known_error": "In our tests on over 100 crystals, our DFT code's and VASP's mean charges of an element differed by 0.01 e in the median, and by about 0.3 e at most, in perchlorates, where our DFT code's match a calculation with all the electrons."}, "notes": ["Sites are numbered by element in the order of the structure's list, and are given only where an element's atoms differ by 0.05 e or more.", "A Bader charge is not an oxidation state: in a salt it's usually smaller, and in an alloy it also counts how the atoms share the space.", "Our own script averages the atoms' charges, and gives any maximum of the density on a bond between two like atoms of a non-metal or metalloid to those atoms.", "Electrons between the atoms, as in an electride, count as an atom's unless the density has a maximum there.", "The values leave out spin–orbit coupling."], "structure": {"cell": {"a": 17.267, "b": 4.771, "c": 9.845, "beta": 124.76}, "sites": [["La", "2a", 0, 0, 0], ["La", "4i", 0.2844, 0, 0.2862], ["Pt", "2c", 0, 0, 0.5], ["Pt", "4i", 0.351, 0, 0.7053], ["In", "4i", 0.138, 0, 0.841], ["In", "4i", 0.154, 0, 0.4375], ["In", "4i", 0.3478, 0, 0.9739], ["In", "4i", 0.4928, 0, 0.6594]], "relaxed_in": "r²SCAN", "starting_structure": "a calculated one from the Alexandria database"}, "values": {"mean_charges_e": {"La": 1.46, "Pt": -1.45, "In": -0.01}, "charges_of_unlike_sites_e": {"La1": 1.56, "La2": 1.41, "Pt1": -1.31, "Pt2": -1.51, "In1": -0.27, "In2": 0.26, "In3": -0.3, "In4": 0.3}, "mean_basin_volumes_Å3": {"La": 23.3, "Pt": 27.1, "In": 22.7}}, "ground_state": {"method": "r²SCAN", "program": "our DFT code", "energy_above_hull_meV_per_atom": 59, "magnetic_order": "none"}, "run_times": {"this_property": ["Our DFT code, r²SCAN single point with Bader charges (14 atoms, 288 k-points): 34 s on 16 vCPUs (Intel Xeon)."]}}